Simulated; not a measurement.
{"formula": "PaNp2S6", "space_group": "Immm", "property": "magnetic ground state among collinear orders", "method": {"name": "r²SCAN", "program": "dft", "known_error": "On compounds of Ce, Yb and the actinides in our tests, it told rightly whether a magnet has a net moment or is an antiferromagnet in 29 of 41, and gave moments to 30 of 43 that have no magnetic order."}, "notes": ["The moments are spins alone, and a site's is that within a sphere whose radius is about 0.4 of its atom's shortest bond.", "A label such as S1 counts that element's sites, in the structure's order.", "The values with spin–orbit coupling rest on a further run, with no atom moved and the spins started along c. All the others leave it out. A small change in an actinide's spin doesn't show that the coupling matters little.", "The polarisation is averaged over about 0.1 eV.", "Few compounds of Pa have been made, so a missing competing phase is likelier than usual.", "A partly filled 5f shell has several states in r²SCAN, and a calculation can end in one that is up to 0.1 eV per atom above the lowest, with another gap and another ranking of the magnetic orders.", "The moments on neptunium are the spins alone, without the orbital moment, which opposes the spin and is usually as large or larger. The real moments on neptunium, and their order, may be quite different, or they may vanish.", "r²SCAN can give a metal moments that are too large, or that the real one lacks, and can choose the wrong order."], "caution": "Some of these results are doubtful; see the notes after them.", "structure": {"cell": {"a": 4.68, "b": 6.527, "c": 13.629}, "sites": [["Pa", "2a", 0, 0, 0], ["Np", "4i", 0, 0, 0.3325], ["S", "4h", 0, 0.2608, 0.5], ["S", "8l", 0, 0.2496, 0.1627]], "relaxed_in": "r²SCAN", "starting_structure": "a calculated one from the Alexandria database"}, "values": {"magnetic_order": "ferromagnetic", "kind_of_order_is_decided_in_this_method": false, "net_moment_μB_per_formula_unit": 7.0, "magnetisation_T": 0.39, "site_moments_μB": {"Pa": 0.09, "Np": 3.34, "S1": -0.05, "S2": -0.05}, "spin_polarisation_at_fermi_level_percent": 100, "whole_band_gap_of_the_insulating_spin_eV": 1.7, "with_spin_orbit": {"sizes_of_spin_moments_μB": {"Np": 3.16}, "net_spin_moment_μB_per_formula_unit": 6.71}, "without_it_on_the_same_k_points": {"sizes_of_spin_moments_μB": {"Np": 3.34}, "net_spin_moment_μB_per_formula_unit": 7.0}, "list_of_orders": [{"order": "spins opposed in none of the Np–Np pairs at 4.55 Å, half at 4.61 Å and none at 4.68 Å", "energy_meV_per_magnetic_atom": -9.9}, {"order": "spins opposed in all of the Np–Np pairs at 4.55 Å, half at 4.61 Å and none at 4.68 Å", "energy_meV_per_magnetic_atom": -1.7}, {"order": "parallel spins", "energy_meV_per_magnetic_atom": 0}, {"order": "spins opposed in all of the Np–Np pairs at 4.55 Å, half at 4.61 Å and all at 4.68 Å", "energy_meV_per_magnetic_atom": 2.6}]}, "ground_state": {"method": "r²SCAN", "program": "dft", "energy_above_hull_meV_per_atom": 0}, "notes_on_the_results": {"notes": ["By their coarse meshes of k-points, the list's energies can be several meV off.", "The magnetic order is undecided, since an order that lay near or below parallel spins in rougher runs has no final run on this structure. The values are for the lowest that has one.", "This is the lowest state found from ten collinear starts. The list's distances and energies, per Np, are from rougher runs with fewer k-points, on the structure to which parallel spins first relaxed. With the two compared states relaxed and with the full k-points, the best other state lies 5.1 meV per Np higher. The list leaves out further states, from +7.4 up.", "Parallel spins gain 18.3 meV per Np by a distortion that changes the crystal's symmetry, to which an opposed order led. Much of that gain may come from another filling of the f orbitals, and not from the atoms' moves.", "A distortion to a lower symmetry strains the crystal by up to 1.4% and shifts atoms by up to 0.02 Å, which is averaged out in the structure that is given. Before that averaging, Np has 8 S at 2.81 to 2.87 Å.", "Another order, which lay 1.7 meV per Np below parallel spins in the rougher runs, has no final run on this state's structure. So their lead may be smaller.", "It is a half-metal, with its gap in the minority spin. r²SCAN puts the filled 5f levels of protactinium and neptunium too high and the empty ones too low, which can close a gap, and then makes its magnetic order and spin polarisation unreliable."]}}